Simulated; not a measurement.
{"formula": "Fe3Ni", "space_group": "P2/m", "property": "Bader charges", "method": {"name": "r²SCAN, with Bader's analysis of the density", "program": "our DFT code", "known_error": "In our tests on over 100 crystals, our DFT code's and VASP's mean charges of an element differed by 0.01 e in the median, and by about 0.3 e at most, in perchlorates, where our DFT code's match a calculation with all the electrons."}, "notes": ["A Bader charge is not an oxidation state: in a salt it's usually smaller, and in an alloy it also counts how the atoms share the space.", "Our own script averages the atoms' charges, and gives any maximum of the density on a bond between two like atoms of a non-metal or metalloid to those atoms.", "Electrons between the atoms, as in an electride, count as an atom's unless the density has a maximum there.", "The remaining notes are on the crystal's structure and ground state.", "r²SCAN puts the magnetic metals Cr, Fe and Co too low in energy beside many of their compounds, so one that has been made can seem unstable, most of all where that element is among its competing phases.", "r²SCAN can give a metal moments that are too large, or that the real one lacks, and can choose the wrong order."], "values": {"mean_charges_e": {"Fe": 0.12, "Ni": -0.35}, "mean_basin_volumes_Å3": {"Fe": 11.3, "Ni": 12.1}}, "structure": {"cell": {"a": 2.466, "b": 4.026, "c": 4.713, "beta": 100.17}, "sites": [["Fe", "1a", 0, 0, 0], ["Fe", "2n", 0.2473, 0.5, 0.7519], ["Ni", "1g", 0.5, 0, 0.5]], "relaxed_in": "r²SCAN", "starting_structure": "a calculated one from the Alexandria database"}, "ground_state": {"method": "r²SCAN", "program": "our DFT code", "energy_above_hull_meV_per_atom": 28, "magnetic_order": "ferromagnetic"}, "run_times": {"this_property": ["Our DFT code, r²SCAN single point with Bader charges (4 atoms, 4,620 k-points, spin-polarised): 61 s on 16 vCPUs (AMD EPYC)."]}}